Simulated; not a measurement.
{"formula": "Pd5Ag2Sn", "space_group": "I4/mmm", "property": "optical response and colour of a metal", "method": {"name": "r²SCAN", "program": "dft", "known_error": "In our tests on 21 metals, its reflectance near 633 nm missed the measured one by 4 percentage points in the median, but by 19 to 28 in copper, TiN and AuAl₂, and in an earlier test by 38 in VN."}, "notes": ["The spectrum is that of independent particles, without local fields or spin–orbit coupling. The free electrons' damping isn't calculated, but taken as 0.1 eV. The transitions between bands are smeared by 0.1 eV, and their lifetimes, which would smooth peaks and dips, are left out.", "A reflectance is a flat surface's at normal incidence, and the colour is that of its mirror reflection in daylight. They and ε are means over polarisations. The film is free-standing and has that mean ε, and the sunlight is AM1.5G. The sphere is far smaller than the wavelength, and a value for a range is a mean over photon energy.", "r²SCAN puts the filled d bands of Ag too high, so any transitions from them begin too low, in a true metal by some tenths of an eV.", "The lowest plasmon is taken as the first energy at which ε₁ rises through zero with an ε₂ under 2, or under 5 if that zero is sharp."], "values": {"unscreened_plasma_energy_of_free_electrons_eV": 3.34, "polarisation_of_plasmon_and_onset": "none, as they are those of the mean ε", "lowest_plasmon_eV": null, "interband_onset_eV": null, "reflectance_percent": {"450 nm": 57, "550 nm": 63, "633 nm": 65, "650 nm": 65}, "permittivity_at_633_nm": {"ε1": -9.6, "ε2": 20}, "interband_ε2": {"0.5 eV": 90, "0.75 eV": 93, "1 eV": 64, "1.25 eV": 43, "1.5 eV": 29, "2 eV": 19, "3 eV": 10, "5 eV": 5.3}, "plasmonic_quality_−ε1/ε2_at_633_nm": 0.49, "colour_CIELAB": {"L*": 83, "a*": 0, "b*": 5, "C*": 5}, "sunlight_absorbed_by_an_opaque_piece_percent": 33, "daylight_through_a_10_nm_film_percent": 25, "width_of_hyperbolic_range_eV": 0.0, "absorption_of_a_small_sphere_in_water_um2_per_um3": {"400 to 700 nm": 19, "700 to 1350 nm": 3.7}, "mean_interband_ε2_from_800_to_2500_nm": 64}, "structure": {"cell": {"a": 4.121, "c": 15.091}, "sites": [["Pd", "2a", 0, 0, 0], ["Pd", "8g", 0, 0.5, 0.1224], ["Ag", "4e", 0, 0, 0.2494], ["Sn", "2b", 0, 0, 0.5]], "relaxed_in": "r²SCAN", "starting_structure": "a calculated one from the Alexandria database"}, "ground_state": {"method": "r²SCAN", "program": "dft", "energy_above_hull_meV_per_atom": 0, "magnetic_order": "none"}, "notes_on_the_results": {"notes": ["The free electrons' plasma energy is 3.34 eV (3.3 across c and 3.4 along c). The mean ε₁ first rises through zero at 0.32 eV, but with an ε₂ of 86 that is too damped to count as a plasmon. The mean ε has no plasmon up to 24 eV.", "Up to 8 eV, the mean ε₂ of the transitions between bands has a local peak of 103 at 0.6 eV. It is already over 1 at 0.3 eV, the lowest energy that is looked at, so no onset is given.", "At 633 nm, depending on the polarisation, it reflects 63% across c and 69% along c, a contrast of 6 points.", "The absorption of a small sphere of it in water has no strong, clear peak between 0.5 and 5 eV, but rises to 79 μm² per μm³ by 5 eV. The sphere's plasmon needs ε₁ near −3.5 and a small ε₂.", "From 6.62 eV to 6.86 eV, ε₁ is negative for one polarisation and positive for another, and that is the widest of several such stretches. But to count as hyperbolic it has to be larger in size than ε₂ in both, and no such range is 0.05 eV wide. Within that stretch it comes nearest at 6.76 eV, where ε is 0.16 + 3.3i across c and −0.21 + 3.3i along c."]}, "run_times": {"this_property": ["r²SCAN single point with independent-particle optics (8 atoms, 512 k-points, 136 bands, k·p interpolation between the k-points): 1.9 min on 4 vCPUs (AMD EPYC)."]}}